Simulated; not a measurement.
{"formula": "Au3AsS3", "space_group": "R3c", "property": "Seebeck coefficient against doping and temperature", "of": {"carriers": "holes"}, "method": {"name": "Boltzmann equation at a constant relaxation time, on r²SCAN's bands with spin–orbit coupling", "program": "The DFT code and BoltzTraP2 26.3.1", "known_error": "In our only tests with gaps over 1 eV in r²SCAN, on three oxides and TiCoSb, whose gaps reach 2.2 eV, it fell short of all 14 measured coefficients, typically by a third."}, "notes": ["BoltzTraP2 interpolated the bands from 110 k-points that symmetry leaves distinct, and misses further points near the edges by about 3 meV.", "Each mass is that of one parabolic band with as many holes and the same conductivity or Seebeck coefficient.", "The values without an axis are for grains of all orientations side by side.", "While one sign of carrier conducts, the coefficient depends on how the relaxation time changes with energy, and not on its length. The second set of values has scattering in proportion to the density of states, which in doped crystals missed measurements by more, nearly always falling short, and sometimes had the wrong sign.", "Doping only moves the Fermi level in the static crystal's bands, which is crude at 10²¹ per cm³. Phonon drag and polarons are left out, and whether the crystal can be so doped or so heated isn't calculated.", "The remaining notes are on the crystal's structure and ground state.", "The gap in r²SCAN is typically 20 to 30% too narrow, by our tests."], "caution": "Some of these results are doubtful; see the notes after them.", "structure": {"cell": {"a": 10.879, "c": 9.099}, "sites": [["Au", "18b", 0.0421, 0.4485, 0], ["As", "6a", 0, 0, 0.1219], ["S", "18b", 0.2104, 0.0899, 0.4914]], "relaxed_in": "r²SCAN", "starting_structure": "a guess, made by putting other elements into another crystal's structure, and relaxing or resizing it with learned potentials"}, "values": {"net_doping_per_cm3": [1e+18, 1e+19, 1e+20, 1e+21], "seebeck_coefficient_microvolt_per_K": {"300 K": [557, 361, 189, 88], "600 K": [707, 510, 317, 151], "900 K": [780, 583, 386, 202]}, "seebeck_coefficient_with_scattering_by_density_of_states_microvolt_per_K": {"300 K": [470, 274, 91, -23], "600 K": [598, 400, 206, 39], "900 K": [676, 479, 282, 102]}, "seebeck_coefficient_by_axis_microvolt_per_K": {"a": {"300 K": [563, 368, 195, 94], "600 K": [716, 518, 326, 160], "900 K": [790, 592, 396, 211]}, "c": {"300 K": [546, 351, 178, 77], "600 K": [689, 492, 299, 132], "900 K": [758, 560, 363, 178]}}, "conductivity_over_relaxation_time_1e18_per_ohm_m_s": {"300 K": [0.015, 0.14, 1.3, 7.0], "600 K": [0.007, 0.07, 0.66, 4.8], "900 K": [0.0044, 0.044, 0.43, 3.6]}, "conductivity_over_relaxation_time_by_axis_1e18_per_ohm_m_s": {"a": {"300 K": [0.014, 0.14, 1.2, 7.2], "600 K": [0.007, 0.07, 0.67, 5.0], "900 K": [0.0046, 0.046, 0.45, 3.9]}, "c": {"300 K": [0.016, 0.16, 1.4, 6.7], "600 K": [0.007, 0.069, 0.65, 4.4], "900 K": [0.004, 0.04, 0.39, 3.1]}}, "undoped_seebeck_coefficient_microvolt_per_K": {"900 K": -920}, "undoped_seebeck_coefficient_with_scattering_by_density_of_states_microvolt_per_K": {"900 K": -960}, "undoped_seebeck_coefficient_by_axis_microvolt_per_K": {"a": {"900 K": -906}, "c": {"900 K": -946}}, "undoped_conductivity_over_relaxation_time_1e18_per_ohm_m_s": {"900 K": 0.00023}, "undoped_conductivity_over_relaxation_time_by_axis_1e18_per_ohm_m_s": {"a": {"900 K": 0.00023}, "c": {"900 K": 0.00024}}, "undoped_carriers_of_each_sign_per_cm3": {"900 K": 4800000000000000.0}, "fermi_level_below_the_valence_band_top_eV": {"300 K": [-0.1, -0.04, 0.03, 0.12], "600 K": [-0.3, -0.18, -0.06, 0.08], "900 K": [-0.53, -0.35, -0.17, 0.02]}, "conductivity_mass_in_electron_masses": {"300 K": [1.9, 2.0, 2.2, 4.0], "600 K": [4.0, 4.0, 4.2, 5.8], "900 K": [6.4, 6.4, 6.6, 7.7]}, "seebeck_mass_in_electron_masses": {"300 K": [1.6, 1.7, 1.9, 3.1], "600 K": [2.6, 2.6, 2.7, 3.1], "900 K": [3.1, 3.1, 3.1, 3.2]}, "highest_power_factor_over_relaxation_time_1e10_W_per_m_K2_s": {"300 K": 5.9, "600 K": 11, "900 K": 15}, "doping_at_that_power_factor_per_cm3": {"300 K": 6e+20, "600 K": 8e+20, "900 K": 1e+21}, "seebeck_coefficient_at_that_power_factor_microvolt_per_K": {"300 K": 108, "600 K": 168, "900 K": 202}, "gap_of_these_bands_eV": 1.76}, "ground_state": {"method": "r²SCAN", "program": "dft", "energy_above_hull_meV_per_atom": 25, "magnetic_order": "none"}, "notes_on_the_results": {"notes": ["The bands have a gap of 1.76 eV, against a gap of 1.82 eV without spin–orbit coupling.", "Within 0.3 eV of their top, the valence bands have maxima at Γ (one valley), at the zone-boundary point k = (0.5, 0.5, 0) (3 valleys, 0.14 eV lower), at the zone-boundary point k = (0.5, 0, 0.5) (3 valleys, in one spin–orbit branch, 0.21 eV lower), at a point near k = (0, 0.32, 0.28) (6 valleys, in one spin–orbit branch, 0.26 eV lower) and further off at other points. Here k is in the reciprocal axes of the conventional cell. Valleys with a barrier of under 15 meV between them count as one. Where the coupling parts the spins, a valley that is named for a point may lie beside it.", "The undoped values hang on the gap, and the coefficient above all on the assumption that electrons and holes have the same relaxation time. At 900 K they hold only for a perfect crystal, since a real one's defects can outnumber so few carriers. At 900 K the coefficient can be tens of μV/K off, since the sums count no state over 18 kT from the Fermi level. At 300 and 600 K the gap is too wide for the sums to give them.", "The highest power factor is sought among the dopings of 10¹⁷ to 10²¹ per cm³ that give the coefficient the carriers' own sign, and leave the Fermi level within 0.5 eV of the gap. At 900 K it is still rising at one of those limits.", "The remaining notes are on the crystal's structure and ground state.", "Learned potentials relaxed some other structures of this formula and put them higher, and DFT didn't calculate them, so one may still be lower."]}, "run_times": {"this_property": ["r²SCAN+SOC single point with band energies, 3 runs (14 atoms, 54 k-points): from 31 s (bands at 24 k-points) to 55 s (bands at 72 k-points) on 16 vCPUs (Intel Xeon), summing to 2.1 min.", "BoltzTraP2, band interpolation and Boltzmann transport (14 atoms, 26 bands, 110 irreducible k-points): 5 s on 4 vCPUs (AMD EPYC).", "BoltzTraP2, band interpolation and search for valleys (14 atoms, 26 bands, 110 irreducible k-points): 2 s on 4 vCPUs (AMD EPYC).", "Together these used 34 vCPU-minutes."]}}